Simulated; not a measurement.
{"formula": "YNiGe3", "space_group": "Cmmm", "property": "relaxed structure and ground state", "method": {"name": "r²SCANh", "program": "dft", "in_general": "The crystal is relaxed with density functional theory in a plane-wave PAW code, using r²SCANh, a hybrid of r²SCAN with a tenth of exact exchange, with spin. DFT starts from a learned potential's guess (PET-MAD or PET-OMat) where that lies near the starting structure, and from the starting structure too where the guess goes far. A few collinear magnetic orders are tried wherever a moment survives, and the relaxation keeps the starting symmetry unless such an order lowers it. All this is at 0 K, for perfectly ordered crystals, without zero-point energy, spin–orbit coupling, a Hubbard U or long-range dispersion forces. Here r²SCAN relaxes each crystal first and searches its magnetic orders. r²SCANh then relaxes it again on a coarser k-mesh, and its energy is corrected to the usual mesh by the change that r²SCAN shows between the two. That leaves an error of about 2 meV per atom in an insulator, and up to 20 in a metal. Where both functionals give a crystal no moments and a gap of over 0.15 eV, and r²SCAN shows that the coarser mesh displaces its structure, that is corrected in the same way.", "caveats": ["Elemental Ni's magnetic order and energy are in doubt, since its d orbitals have several states. In our tests in HSE06, a ferromagnet of lower symmetry lay 0.05 eV per atom below the cubic one that was compared."]}, "notes": ["r²SCANh began from r²SCAN's result, and ran on a coarser k-mesh. Its energy is corrected to the usual mesh by the change that r²SCAN shows between the two, which in a metal leaves it uncertain by 5 to 20 meV per atom.", "Elemental Ni's magnetic order and energy are in doubt, since its d orbitals have several states. In our tests in HSE06, a ferromagnet of lower symmetry lay 0.05 eV per atom below the cubic one that was compared."], "structure": {"cell": {"a": 4.052, "b": 21.446, "c": 4.079}, "sites": [["Y", "4i", 0, 0.1681, 0], ["Ni", "4j", 0, 0.39, 0.5], ["Ge", "4i", 0, 0.4428, 0], ["Ge", "4j", 0, 0.0571, 0.5], ["Ge", "4j", 0, 0.2838, 0.5]], "relaxed_in": "r²SCANh", "starting_structure": "a calculated one from the Materials Project", "before_relaxation": {"space_group": "Cmmm", "cell": {"a": 4.066, "b": 21.508, "c": 4.088}, "sites": [["Y", "4i", 0, 0.1687, 0], ["Ni", "4j", 0, 0.39, 0.5], ["Ge", "4i", 0, 0.4427, 0], ["Ge", "4j", 0, 0.0573, 0.5], ["Ge", "4j", 0, 0.2839, 0.5]]}}, "values": {"volume_Å3_per_atom": 17.72, "density_g_per_cm3": 6.85, "formation_energy_eV_per_atom": -0.622, "band_gap_eV": 0.0, "magnetic_order": "none"}, "notes_on_the_results": {"notes": ["Relaxed YNiGe₃: space group Cmmm, 10 atoms in the primitive cell, 17.72 Å³ per atom, 6.85 g/cm³", "Neighbours: Y has 10 Ge at 3.05 to 3.21 Å and 4 Ni at 3.13 Å. Ni has 5 Ge (1 at 2.28, 2 at 2.32 and 2 at 2.33 Å) and 4 Y at 3.13 Å. Ge1 has 2 Ni at 2.33 Å, 1 Ge at 2.46 Å and 2 Y at 3.12 Å [4 more Ge at 2.87 Å]. Ge2 has 2 Ni at 2.32 Å, 1 Ge at 2.45 Å and 2 Y at 3.13 Å [4 more Ge at 2.87 Å]. Ge3 has 1 Ni at 2.28 Å, 2 Ge at 2.49 Å and 6 Y (4 at 3.05 and 2 at 3.21 Å).", "Formation energy: −0.622 eV per atom, from hcp Y (space group P6_3/mmc, ferromagnetic in the lowest state that our search found in r²SCANh, unlike the real metal; the moments lower it by about 75 meV per atom), ferromagnetic fcc Ni (space group Fm-3m) and Ge (space group Fd-3m).", "Magnetism: no moments. No lower state with moments came from a search in r²SCAN, or from a start with high spins in r²SCANh.", "r²SCAN had relaxed the crystal to 17.86 Å³ per atom.", "Band gap (r²SCANh): none, so it is a metal."]}, "run_times": {"this_calculation": ["r²SCAN single point, 12 runs (10 atoms): from 6 s (72 k-points) to 27 s (243 k-points, spin-polarised, light settings) on 4 vCPUs (AMD EPYC), summing to 3.0 min.", "r²SCAN single point, 4 runs (20 atoms, spin-polarised, light settings): from 14 s (135 k-points) to 20 s (144 k-points) on 16 vCPUs (AMD EPYC), summing to 66 s.", "r²SCAN relaxation (10 atoms, 243 k-points, 5 steps): 10 s on 16 vCPUs (AMD EPYC).", "r²SCANh single point, 3 runs (10 atoms, 72 k-points): from 1.9 min to 5.8 min (spin-polarised) on 16 vCPUs, summing to 12 min.", "r²SCANh relaxation (10 atoms, 72 k-points, 5 steps): 3.7 min on 16 vCPUs (AMD EPYC).", "Together these used 4.7 vCPU-hours."]}}